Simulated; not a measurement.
{"formula": "Cs3Pb2I4Cl3", "space_group": "Imm2", "property": "relaxed structure and formation energy", "method": {"name": "r²SCAN+rVV10", "program": "dft"}, "notes": ["A learned potential took the relaxation's first steps, and DFT finished it. No distortion of lower symmetry was looked for, except any that an order of spins or orbitals brings, so the crystal may be unstable against one.", "The values with spin–orbit coupling rest on a further run, with no atom moved. All the others leave it out. In our tests on four compounds of Pb, formation energies lay 0.12 eV per atom below measured enthalpies on average without the coupling, and 0.03 below with it.", "The hull is built from a list of measured and predicted phases of these elements, in the same method. Most of those were relaxed by a learned potential and then loosely by DFT, which in a few left the potential's cell as it was.", "Without spin–orbit coupling, which lowers free atoms of Tl, Pb, Bi and Po, the cohesive energy is too high.", "A label such as Cs1 counts that element's sites, in the structure's order.", "The formation energy is relative to bcc Cs, fcc Pb, solid I₂ and Cl₂ molecules.", "Our list of phases has no other structure of this formula, so none was compared.", "Without spin–orbit coupling, the gap in r²SCAN+rVV10 of a halide of Tl or Pb is typically about 10% too narrow.", "With spin–orbit coupling a gap in r²SCAN+rVV10 is usually too narrow, so it needn't be nearer the real one than the gap without."], "structure": {"cell": {"a": 5.658, "b": 30.356, "c": 6.269}, "sites": [["Cs", "2a", 0, 0, 0], ["Cs", "4d", 0, 0.176, 0.1373], ["Pb", "4d", 0, 0.4047, 0.1419], ["I", "4d", 0, 0.3007, 0.1384], ["I", "4d", 0, 0.4136, 0.645], ["Cl", "2b", 0, 0.5, 0.1559], ["Cl", "4d", 0, 0.0973, 0.6666]], "relaxed_in": "r²SCAN+rVV10", "before_relaxation": {"source": "a calculated one from the Alexandria database", "space_group": "Imm2", "cell": {"a": 5.752, "b": 31.089, "c": 6.442}, "sites": [["Cs", "2a", 0, 0, 0], ["Cs", "4d", 0, 0.1783, 0.1032], ["Pb", "4d", 0, 0.4056, 0.1423], ["I", "4d", 0, 0.3027, 0.1415], ["I", "4d", 0, 0.4106, 0.648], ["Cl", "2b", 0, 0.5, 0.1679], ["Cl", "4d", 0, 0.0959, 0.6794]]}}, "values": {"formation_energy_eV_per_atom": -1.528, "energy_above_hull_meV_per_atom": 41, "cohesive_energy_eV_per_atom": 3.05, "band_gap_eV": 2.2, "gap_is_direct": true, "least_direct_gap_eV": 2.2, "density_g_per_cm3": 4.4, "volume_Å3_per_atom": 44.86, "magnetic_order": "none", "formation_energy_with_spin_orbit_eV_per_atom": -1.478, "band_gap_with_spin_orbit_eV": 1.37, "least_direct_gap_with_spin_orbit_eV": 1.37, "dimensions_of_bonding": 3, "is_polar": true, "nearest_neighbours_Å": {"Pb–Cl": 2.83, "Pb–I": 3.13, "Cs–Cl": 3.56, "Cs–I": 3.78}, "neighbours": {"Cs1": "4 Cl (2 at 3.56 and 2 at 3.62 Å) and 4 I at 3.96 Å", "Cs2": "7 I at 3.78 to 4.29 Å and 2 Cl at 3.80 and 4.09 Å", "Pb": "3 Cl (2 at 2.83 and 1 at 2.89 Å) and 3 I (1 at 3.13, 1 at 3.16 and 1 at 3.17 Å) [PbCl₃I₃ octahedron, angles 83 to 95°]", "I1": "1 Pb at 3.16 Å and 5 Cs (1 at 3.78, 2 at 4.28 and 2 at 4.29 Å)", "I2": "2 Pb at 3.13 and 3.17 Å (170° apart) and 4 Cs (2 at 3.93 and 2 at 3.96 Å)", "Cl1": "2 Pb at 2.89 Å (177° apart) and 2 Cs at 3.56 Å", "Cl2": "2 Pb at 2.83 Å (173° apart) and 3 Cs (1 at 3.62, 1 at 3.80 and 1 at 4.09 Å)"}, "lowest_mixture_of_other_formulas": [{"formula": "Cs2PbI2Cl2", "space_group": "I4/mmm", "share_of_atoms": 0.667, "formation_energy_eV_per_atom": -1.683, "structure_is_from": "the Materials Project"}, {"formula": "CsPbI3", "space_group": "Pnma", "share_of_atoms": 0.238, "formation_energy_eV_per_atom": -1.196, "structure_is_from": "the Materials Project"}, {"formula": "CsPb2Cl5", "space_group": "I4/mcm", "share_of_atoms": 0.095, "formation_energy_eV_per_atom": -1.71, "structure_is_from": "the Materials Project"}], "energy_above_that_mixture_meV_per_atom": 41}, "notes_on_the_results": {"notes": ["Through its 3 I and 3 Cl, Pb shares corners with 5 Pb (Pb–Cl/I–Pb 170 to 177°). That count leaves out Cs.", "No moments survive from a start with parallel spins.", "The band gap is direct, at the zone-boundary point k = (0.5, 0, 0.5). Here k is in the reciprocal axes of the conventional cell."], "on_the_method": {"known_error": "On compounds with a large volume per atom in our tests, it missed measured formation enthalpies by 0.06 eV per atom and volumes by 1.7% on average. Its competing phases and elements may have used any of our builds. Put on one zero, their energies agreed within 0.13 meV per atom in nine of ten, but about one magnetic run in fifty ended in another state."}}, "run_times": {"relaxation_and_ground_state": ["The learned potential PET-MAD, first guess at the structure, which DFT may not use (12 atoms): 12 s on 4 vCPUs (Intel Xeon).", "r²SCAN+rVV10 single point, 2 runs (12 atoms): 9 s (24 k-points) and 16 s (25 k-points, spin-polarised) on 4 vCPUs (AMD EPYC).", "r²SCAN+rVV10 relaxation, 2 runs (12 atoms): 16 s (80 k-points, 3 steps) and 24 s (25 k-points, 7 steps) on 16 vCPUs (Intel Xeon).", "r²SCAN+rVV10 single point with band energies (12 atoms, 25 k-points, bands at 42 k-points): 13 s on 16 vCPUs (Intel Xeon).", "r²SCAN+rVV10 single point with band energies (12 atoms, 25 k-points, bands at 10 k-points): 21 s on 4 vCPUs (Intel Xeon).", "r²SCAN+rVV10+SOC single point with band energies, 2 runs (12 atoms, 24 k-points): 23 s (bands at 10 k-points) and 41 s (with a search for the band edges over many further k-points) on 16 vCPUs (Intel Xeon).", "Together these used 35 vCPU-minutes."]}}